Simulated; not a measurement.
{"formula": "K2SnF8", "space_group": "C2/m", "property": "relaxed structure and formation energy", "method": {"name": "r²SCAN", "program": "dft", "known_error": "On oxides and halides in our tests, it missed measured formation enthalpies by 0.07 eV per atom and volumes by 1% on average. Its competing phases and elements may have used any of our builds. Put on one zero, their energies agreed within 0.13 meV per atom in nine of ten, but about one magnetic run in fifty ended in another state."}, "notes": ["A learned potential took the relaxation's first steps, and DFT finished it. No distortion of lower symmetry was looked for, except any that an order of spins or orbitals brings, so the crystal may be unstable against one.", "The values with spin–orbit coupling rest on a further run, with no atom moved. All the others leave it out.", "The hull is built from a list of measured and predicted phases of these elements, in the same method. Most of those were relaxed by a learned potential and then loosely by DFT, which in a few left the potential's cell as it was.", "A label such as F1 counts that element's sites, in the structure's order.", "The formation energy is relative to bcc K, grey Sn and F₂ molecules.", "Our list of phases has no other structure of this formula, so none was compared.", "The gap of a halide in r²SCAN is typically 25 to 35% too narrow, by our tests."], "caution": "Some of these results are doubtful; see the notes after them.", "structure": {"cell": {"a": 12.282, "b": 6.039, "c": 6.638, "beta": 129.39}, "sites": [["K", "4i", 0.248, 0, 0.7369], ["Sn", "2a", 0, 0, 0], ["F", "4i", 0.1694, 0, 0.0233], ["F", "4i", 0.4274, 0, 0.3919], ["F", "8j", 0.0878, 0.2276, 0.2737]], "relaxed_in": "r²SCAN", "before_relaxation": {"source": "a calculated one from the Alexandria database", "space_group": "C2/m", "cell": {"a": 10.764, "b": 7.143, "c": 6.52, "beta": 122.44}, "sites": [["K", "4i", 0.2617, 0, 0.6858], ["Sn", "2a", 0, 0, 0], ["F", "4i", 0.1888, 0, 0.0064], ["F", "4i", 0.4261, 0, 0.3893], ["F", "8j", 0.0843, 0.1953, 0.2616]]}}, "values": {"formation_energy_eV_per_atom": -2.432, "energy_above_hull_meV_per_atom": 22, "cohesive_energy_eV_per_atom": 3.52, "band_gap_eV": 4.02, "gap_is_direct": true, "least_direct_gap_eV": 4.02, "density_g_per_cm3": 3.05, "volume_Å3_per_atom": 17.29, "magnetic_order": "none", "formation_energy_with_spin_orbit_eV_per_atom": -2.43, "band_gap_with_spin_orbit_eV": 4.02, "least_direct_gap_with_spin_orbit_eV": 4.02, "dimensions_of_bonding": 3, "is_polar": false, "nearest_neighbours_Å": {"F–F": 1.41, "Sn–F": 1.97, "K–F": 2.62}, "neighbours": {"K": "7 F (5 at 2.62 to 2.75 and 2 at 3.26 Å) [3 more F at 3.41 to 3.49 Å]", "Sn": "6 F (4 at 1.97 and 2 at 1.99 Å) [SnF₆ octahedron]", "F1": "1 Sn at 1.99 Å and 3 K (1 at 2.62 and 2 at 3.26 Å)", "F2": "1 F at 1.41 Å", "F3": "1 Sn at 1.97 Å and 2 K at 2.64 and 2.75 Å"}, "shortest_distances_of_other_pairs_Å": {"K–Sn": 3.78}, "lowest_mixture_of_other_formulas": [{"formula": "K2SnF6", "space_group": "P-3m1", "share_of_atoms": 0.818, "formation_energy_eV_per_atom": -2.989, "structure_is_from": "the Materials Project"}, {"formula": "F2", "space_group": "C2/c", "share_of_atoms": 0.182, "formation_energy_eV_per_atom": -0.048, "structure_is_from": "the Materials Project"}], "energy_above_that_mixture_meV_per_atom": 22}, "notes_on_the_results": {"notes": ["The crystal's relaxation moved far from the starting structure.", "No moments survive from a start with parallel spins.", "The band gap is direct, at the zone-boundary point k = (1, 0, 0). The conduction bands are as low at a point near k = (0.44, 0, 0.11), to within 0.01 eV. Here k is in the reciprocal axes of the conventional cell."]}, "run_times": {"relaxation_and_ground_state": ["The learned potential PET-MAD, first guess at the structure, which DFT may not use (11 atoms): 11 s on 4 vCPUs (Intel Xeon).", "r²SCAN single point, 2 runs (11 atoms): 7 s (30 k-points) and 13 s (48 k-points, spin-polarised) on 4 vCPUs (Intel Xeon).", "r²SCAN relaxation, 2 runs (11 atoms, 48 k-points): 16 s (2 steps) and 46 s (12 steps) on 4 vCPUs (Intel Xeon).", "r²SCAN relaxation (11 atoms, 6×6×6 k-mesh, 2 steps): 5 s on 16 vCPUs (AMD EPYC).", "r²SCAN single point with band energies (11 atoms, 48 k-points, bands at 117 k-points): 6 s on 16 vCPUs (Intel Xeon).", "r²SCAN single point with band energies (11 atoms, 48 k-points, bands at 34 k-points): 15 s on 4 vCPUs (Intel Xeon).", "r²SCAN+SOC single point with band energies (11 atoms, 30 k-points, bands at 12 k-points): 7 s on 16 vCPUs (Intel Xeon).", "Together these used 12 vCPU-minutes."]}}